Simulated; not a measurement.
{"series": "the step the O vacancy + H₂ → 2 H on its cations, at the O vacancy of amorphous Al₂O₃ in a stack of amorphous Al₂O₃ on amorphous In₃GaZn₂O₈, by its depth at interface 1, amorphous In₃GaZn₂O₈ under amorphous Al₂O₃", "what_changes": "its depth, and with it the local bonds and strain, which differ from site to site", "about": "These values are gathered from the members' own records, and the series may have further members that aren't given here. A pair of members is compared in the methods that have both. The methods disagree on it if two put it in opposite orders, each by more than any stated margin, and it's otherwise too close to tell if one is within that margin. Signs are counted likewise. A percentage is null where the mean size is within the margin. Agreement between methods doesn't show that they're right.", "quantities": [{"quantity": "the reverse barrier, in eV", "methods_and_checks": ["Plane-wave PAW DFT, with waves that fade out about a cutoff of 510 eV and end at 561, the one k-point (¼, ¼, ¼) and 0.01 eV of Gaussian smearing. A learned potential proposed each route, and r²SCAN and HSE06 each relaxed its ends and its elastic band, unless a member's note says otherwise. The other hybrids are single points on HSE06's path, and the other functionals on r²SCAN's. Each member has its own lowest route, so the partner atoms can differ, as well as what the series changes. A route has a start and an end. Each is this route's own local minimum, with the reactants or the products side by side, and their lowest form can lie well under it. A site alone was relaxed once from the clean stack's structure, with no search for lower forms. Against 10 measured activation energies of H₂'s reaction with dangling bonds and of the H's loss, with zero-point terms, HSE06 was 0.35 eV off on average (16% of their size). That missed our marks, but beat predicting no change between like cases. The others' mean misses were: HISS 0.36 eV (17%), r²SCAN 0.39 eV (18%). At the Si and Ge of a channel, its barriers counted from H₂ in the gas were on average 0.33 eV too low (21%), and its energies to free an H atom 0.48 eV too high (18%). Some of the measured barriers count from H₂ dissolved in the oxide, which could move that first error by 0.1 eV (6%) either way. Those are all in Si, SiGe, SiC or SiO₂, and no other material's, passivant's or step's energy was checked."], "members": [{"member": "at a depth of 1.3 Å (O101, which was bonded to two Al and one Ga)", "note": "The two paths differ in whether Ga11–Al164 changes, so some of the functionals' spread may come from that.", "HSE06": 1.75, "HISS": 1.92, "r²SCAN": 1.72, "r²SCAN+rVV10": 1.72, "RPBE": 1.59}, {"member": "at a depth of 2.2 Å (O122, which was bonded to two Al and one In)", "note": "In HSE06 and r²SCAN an atom over 5 Å away moves by over 0.4 Å between the ends, so the energies may include a change in the stack itself. The two paths differ in whether O134–Al171, Al159–O249 and Al170–O222 change, so some of the functionals' spread may come from that.", "HSE06": 0.3, "HISS": 0.44, "r²SCAN": 0.28, "r²SCAN+rVV10": 0.28, "RPBE": 0.29}], "agreement": {"margin": 0.05, "all methods": {"on_each_member's_sign": {"agree": 2, "disagree": 0}, "on_each_pair's_order": {"agree": 1, "disagree": 0}}, "HISS against HSE06": {"on_each_member's_sign": {"agree": 2, "disagree": 0}, "on_each_pair's_order": {"agree": 1, "disagree": 0}, "mean_difference": 0.155, "mean_absolute_difference_as_percent_of_the_mean_size": 15.1, "mean_absolute_difference_in_changes_between_members_as_percent_of_their_mean_size": 2.1}, "r²SCAN against HSE06": {"on_each_member's_sign": {"agree": 2, "disagree": 0}, "on_each_pair's_order": {"agree": 1, "disagree": 0}, "mean_difference": -0.025, "mean_absolute_difference_as_percent_of_the_mean_size": 2.4, "mean_absolute_difference_in_changes_between_members_as_percent_of_their_mean_size": 0.7}, "r²SCAN+rVV10 against HSE06": {"on_each_member's_sign": {"agree": 2, "disagree": 0}, "on_each_pair's_order": {"agree": 1, "disagree": 0}, "mean_difference": -0.025, "mean_absolute_difference_as_percent_of_the_mean_size": 2.4, "mean_absolute_difference_in_changes_between_members_as_percent_of_their_mean_size": 0.7}, "RPBE against HSE06": {"on_each_member's_sign": {"agree": 2, "disagree": 0}, "on_each_pair's_order": {"agree": 1, "disagree": 0}, "mean_difference": -0.085, "mean_absolute_difference_as_percent_of_the_mean_size": 8.3, "mean_absolute_difference_in_changes_between_members_as_percent_of_their_mean_size": 10.3}}}]}